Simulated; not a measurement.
{"formula": "C16H14N2O6S2", "space_group": "P2_1/c", "property": "Bader charges", "method": {"name": "r²SCAN+rVV10, with Bader's analysis of the density", "program": "our DFT code", "known_error": "In our tests on over 100 crystals, our DFT code's and VASP's mean charges of an element differed by 0.01 e in the median, and by about 0.3 e at most, in perchlorates, where our DFT code's match a calculation with all the electrons."}, "notes": ["Sites are numbered by element in the order of the structure's list, and are given only where an element's atoms differ by 0.05 e or more.", "A Bader charge is not an oxidation state: in a salt it's usually smaller, and in an alloy it also counts how the atoms share the space.", "Our own script averages the atoms' charges, and gives any maximum of the density on a bond between two like atoms of a non-metal or metalloid to those atoms.", "The remaining notes are on the crystal's structure and ground state.", "In a crystal of molecules, the gap in r²SCAN+rVV10 was typically 35 to 45% narrower than by G₀W₀ in our tests."], "structure": {"cell": {"a": 8.403, "b": 5.023, "c": 19.364, "beta": 100.72}, "sites": [["C", "4e", 0.0766, 0.0089, 0.4956], ["C", "4e", 0.1325, 0.5366, 0.2189], ["C", "4e", 0.1453, 0.6995, 0.9558], ["C", "4e", 0.1772, 0.7547, 0.6793], ["C", "4e", 0.2039, 0.5103, 0.2892], ["C", "4e", 0.2938, 0.5713, 0.7095], ["C", "4e", 0.321, 0.6945, 0.3186], ["C", "4e", 0.3673, 0.5954, 0.7796], ["H", "4e", 0.0428, 0.1079, 0.6951], ["H", "4e", 0.1522, 0.1749, 0.5173], ["H", "4e", 0.1201, 0.7311, 0.6247], ["H", "4e", 0.1706, 0.1495, 0.8211], ["H", "4e", 0.3261, 0.0916, 0.1783], ["H", "4e", 0.3557, 0.4736, 0.9682], ["H", "4e", 0.4592, 0.0443, 0.3039], ["O", "4e", 0.0705, 0.6084, 0.4282], ["O", "4e", 0.4024, 0.1123, 0.927], ["O", "4e", 0.431, 0.2074, 0.5817], ["N", "4e", 0.3056, 0.6531, 0.9522], ["S", "4e", 0.4145, 0.6607, 0.4071]], "relaxed_in": "r²SCAN+rVV10", "starting_structure": "a measured one from the Crystallography Open Database"}, "values": {"mean_charges_e": {"C": 0.14, "H": 0.16, "O": -1.32, "N": -1.42, "S": 3.15}, "charges_of_unlike_sites_e": {"C1": -0.03, "C2": -0.03, "C3": 1.51, "C4": -0.03, "C5": -0.01, "C6": -0.03, "C7": -0.23, "C8": -0.03, "H1": 0.07, "H2": 0.14, "H3": 0.1, "H4": 0.1, "H5": 0.09, "H6": 0.51, "H7": 0.1, "O1": -1.21, "O2": -1.38, "O3": -1.38}, "mean_basin_volumes_Å3": {"C": 10.6, "H": 5.6, "O": 17.9, "N": 13.9, "S": 5.6}}, "ground_state": {"method": "r²SCAN+rVV10", "program": "our DFT code", "energy_above_hull_meV_per_atom": 266, "magnetic_order": "none"}, "notes_on_the_results": {"notes": ["The remaining notes are on the crystal's structure and ground state.", "Its volume ends 6% smaller than in the measured structure from which it began. The calculation leaves out thermal and zero-point expansion."]}, "run_times": {"this_property": ["Our DFT code, r²SCAN+rVV10 single point with Bader charges (80 atoms, 60 k-points): 28 s on 16 vCPUs (AMD EPYC)."]}}